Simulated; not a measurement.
{"formula": "Fe2Pt6B", "space_group": "Fm-3m", "property": "orbital make-up of the electronic states", "method": {"name": "r²SCAN, with Löwdin's projections of the states", "program": "our DFT code", "known_error": "In our tests on 61 crystals, our DFT code and VASP agreed within 0.05 eV on a centre and 1 point on a share nine times in ten, but another choice of orbitals often changes a share by 10 to 60% of itself, and typically moves a centre by 0.1 eV, or by 0.3 for an early metal's d and 0.7 for a metal's p."}, "notes": ["Our DFT code projects the states on free atoms' orbitals, made orthogonal by Löwdin's method, and our own script averages over energy, so counts and shares are approximate.", "A shell's centre is the mean energy of the middle 80% of its filled states, over all its element's atoms, and its marks are the means around their 10% and 90% points. Its count includes its share of the bonds, so a formally empty shell has one too.", "Energies are from the Fermi level, and states are counted down to −12 eV, or −17 for B 2p. A shell may have gaps between its marks, so its centre is a mean and needn't be a level. Weight in a distant band can pull a mark far out, and the centre too.", "Densities of states are of both spins, and are converged to about 5%, except beside narrow peaks and in dips. Those at the Fermi level are averaged over about 0.1 eV, so beside a steep edge they take in its tail.", "The rest of the states lies in shells that aren't named, such as most elements' outer s, or in no orbital, as between the atoms. Most metals' empty p shells aren't projected on, so their neighbours' counts and shares take in part of that weight.", "These states are calculated without spin–orbit coupling, which would split Pt 5d.", "The remaining notes are on the crystal's structure and ground state.", "r²SCAN puts the magnetic metals Cr, Fe and Co too low in energy beside many of their compounds, so one that has been made can seem unstable, most of all where that element is among its competing phases.", "r²SCAN can give a metal moments that are too large, or that the real one lacks, and can choose the wrong order."], "caution": "The crystal's structure or ground state is in some doubt; see the notes after the results.", "structure": {"cell": {"a": 8.013}, "sites": [["Fe", "8c", 0.25, 0.25, 0.25], ["Pt", "24e", 0.2574, 0, 0], ["B", "4a", 0, 0, 0]], "relaxed_in": "r²SCAN", "starting_structure": "a calculated one from the Alexandria database"}, "values": {"filled_shells": {"Fe 3d": {"electrons_per_atom": 6.3, "centre_eV": -4.16, "lower_mark_eV": -5.9, "upper_mark_eV": -1.3}, "Pt 5d": {"electrons_per_atom": 9.0, "centre_eV": -3.82, "lower_mark_eV": -6.5, "upper_mark_eV": -1.3}, "B 2p": {"electrons_per_atom": 2.6, "centre_eV": -6.37, "lower_mark_eV": -8.4, "upper_mark_eV": -2.1}}, "states_at_the_fermi_level_per_eV_per_atom": 0.3, "mean_states_per_eV_per_atom_in_ranges_from_the_fermi_level": {"−1.5 to 0 eV": 0.64, "−0.3 to 0 eV": 0.37, "0 to 0.3 eV": 0.44, "0 to 1.5 eV": 0.81}, "shares_at_the_fermi_level_percent": {"Fe 3d": 59, "Pt 5d": 28, "B 2p": 2, "the rest": 10}, "states_at_the_fermi_level_per_eV_per_atom_of_its_element": {"Fe 3d": 0.79, "Pt 5d": 0.13, "B 2p": 0.057}}, "ground_state": {"method": "r²SCAN", "program": "our DFT code", "energy_above_hull_meV_per_atom": 45, "magnetic_order": "antiferromagnetic"}, "notes_on_the_results": {"notes": ["Within 1.5 eV of the Fermi level the density of states, per eV and atom and averaged over about 0.1 eV, is highest (1.36) at +0.40 eV. It stays above half of that from +0.23 to +0.88 eV. Within 1.5 eV of the Fermi level it is lowest (0.29) at −0.05 eV.", "The remaining notes are on the crystal's structure and ground state.", "In its magnetic order, a distortion strains the crystal by up to 0.6%, which is averaged out in the structure that is given."]}, "run_times": {"this_property": ["Our DFT code, r²SCAN single point with density of states (18 atoms, 245 k-points, 1,152-point k-mesh for the density of states, spin-polarised): 1.9 min on 16 vCPUs (Intel Xeon)."]}}